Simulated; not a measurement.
{"formula": "Zn6Ga12Sn", "space_group": "R-3m", "property": "plasma frequency and Fermi velocity", "method": {"name": "r²SCAN", "program": "The DFT code and BoltzTraP2 26.3.1", "known_error": "In our tests on 28 metals, its plasma frequencies missed the measured ones by 13% in the median and were mostly too high, most of all in the magnets Fe and FeSn, at 1.7 and 2.6 times the measured."}, "notes": ["BoltzTraP2 interpolated the bands from 9936 irreducible k-points. The sums over the Fermi surface are at 300 K, without spin–orbit coupling. The plasma frequency is Drude's, unscreened. All electrons are taken to have one mean free path λ, which isn't calculated. Correlations that make electrons heavier are left out.", "The remaining notes are on the crystal's structure and ground state.", "r²SCAN puts grey tin, the reference for Sn, about 0.1 eV per atom too far below white tin, the metal (against the real difference in Mehl et al., arXiv:2010.07168). So a metal's formation energy can be about 0.1 eV too high for each Sn atom, as our fit to measured intermetallics also finds, with a wide scatter. That changes its energy above the hull only where elemental Sn is a competing phase."], "values": {"plasma_frequency_eV": 6.06, "rms_fermi_velocity_1e5_m_per_s": 8.46, "resistivity_times_mean_free_path_1e-16_ohm_m2": 12.1, "lowest_plasma_frequency_eV": 6.05, "highest_plasma_frequency_eV": 6.08, "resistivity_times_mean_free_path_along_best_axis_1e-16_ohm_m2": 11.6, "resistivity_times_mean_free_path_along_worst_axis_1e-16_ohm_m2": 12.4}, "structure": {"cell": {"a": 12.301, "c": 7.864}, "sites": [["Zn", "18h", 0.1197, 0.8803, 0.0715], ["Ga", "18f", 0.3812, 0, 0], ["Ga", "18h", 0.095, 0.905, 0.7426], ["Sn", "3b", 0, 0, 0.5]], "relaxed_in": "r²SCAN", "starting_structure": "a calculated one from the Alexandria database"}, "ground_state": {"method": "r²SCAN", "program": "dft", "energy_above_hull_meV_per_atom": 99, "magnetic_order": "none"}, "notes_on_the_results": {"notes": ["The plasma frequency is 6.05 eV in the ab plane and 6.08 along c, with a root mean square of 6.06. On their own k-mesh, these sums have 0.35 states per eV and atom at the Fermi level.", "The resistivity times λ is 12.4 × 10⁻¹⁶ Ω m² in the ab plane and 11.6 along c, with a harmonic mean of 12.1."]}, "run_times": {"this_property": ["r²SCAN single point with band energies, 21 runs (19 atoms, 175 k-points): from 18 s (bands at 32 k-points) to 7.2 min (bands at 1,419 k-points) on 16 vCPUs, summing to 55 min.", "BoltzTraP2, band interpolation and Boltzmann transport, 5 runs (19 atoms): from 9 s (14 bands, 32 irreducible k-points) to 25 s (14 bands, 1,313 irreducible k-points) on 4 vCPUs (AMD EPYC), summing to 69 s.", "BoltzTraP2, band interpolation and Boltzmann transport, 2 runs (19 atoms, 14 bands): 65 s (3,588 irreducible k-points) and 7.6 min (9,936 irreducible k-points) on 32 vCPUs.", "Together these used 19 vCPU-hours."]}}